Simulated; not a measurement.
{"formula": "Mn2ZnC", "space_group": "R3m", "property": "plasma frequency and Fermi velocity", "method": {"name": "r²SCAN", "program": "The DFT code and BoltzTraP2 26.3.1", "known_error": "In our tests on 28 metals, its plasma frequencies missed the measured ones by 13% in the median and were mostly too high, most of all in the magnets Fe and FeSn, at 1.7 and 2.6 times the measured."}, "notes": ["BoltzTraP2 interpolated the bands from 1633 irreducible k-points. The sums over the Fermi surface are at 300 K, without spin–orbit coupling. The plasma frequency is Drude's, unscreened. All electrons are taken to have one mean free path λ, which isn't calculated. Correlations that make electrons heavier are left out.", "These are the figures of the magnetic order that is given, and can change much with that order.", "The remaining notes are on the crystal's structure and ground state.", "r²SCAN can give a metal moments that are too large, or that the real one lacks, and can choose the wrong order."], "caution": "The crystal's structure or ground state is in some doubt; see the notes after the results.", "values": {"plasma_frequency_eV": 3.35, "rms_fermi_velocity_1e5_m_per_s": 3.99, "resistivity_times_mean_free_path_1e-16_ohm_m2": 18.5, "lowest_plasma_frequency_eV": 2.47, "highest_plasma_frequency_eV": 3.71, "resistivity_times_mean_free_path_along_best_axis_1e-16_ohm_m2": 15.4, "resistivity_times_mean_free_path_along_worst_axis_1e-16_ohm_m2": 30.7}, "structure": {"cell": {"a": 2.862, "c": 19.278}, "sites": [["Mn", "3a", 0, 0, 0], ["Mn", "3a", 0, 0, 0.2215], ["Zn", "3a", 0, 0, 0.444], ["C", "3a", 0, 0, 0.6108]], "relaxed_in": "r²SCAN", "starting_structure": "a calculated one from the Alexandria database"}, "ground_state": {"method": "r²SCAN", "program": "dft", "energy_above_hull_meV_per_atom": 43, "magnetic_order": "antiferromagnetic", "kind_of_order_is_decided_in_this_method": false}, "notes_on_the_results": {"notes": ["The plasma frequency is 3.71 eV in the ab plane and 2.47 along c, with a root mean square of 3.35. On their own k-mesh, these sums have 0.31 states per eV and atom at the Fermi level.", "The resistivity times λ is 15.4 × 10⁻¹⁶ Ω m² in the ab plane and 30.7 along c, with a harmonic mean of 18.5.", "The remaining notes are on the crystal's structure and ground state.", "Another structure of this formula, one from OQMD in space group P6_3/mmc, lies 23 meV per atom below the crystal.", "The magnetic order is undecided, since the lowest states are too close to rank with confidence."]}, "run_times": {"this_property": ["r²SCAN single point with band energies, 8 runs (8 atoms, 1,323 k-points, spin-polarised): from 23 s (bands at 111 k-points) to 46 s (bands at 320 k-points) on 16 vCPUs (Intel Xeon), summing to 4.5 min.", "BoltzTraP2, band interpolation and Boltzmann transport, 4 runs (8 atoms, 8 bands): from 6 s (111 irreducible k-points) to 19 s (1,633 irreducible k-points) on 4 vCPUs (AMD EPYC), summing to 39 s.", "Together these used 75 vCPU-minutes."]}}